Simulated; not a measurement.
{"formula": "AgGeSbO5", "space_group": "C2/c", "property": "point defect", "of": {"defect": "O vacancy", "site": ["O", "4e", 0, 0.0754, 0.25]}, "method": {"name": "HSE06 supercell at one k-point, with the atoms held where r²SCAN left them after a search in PBEsol, and corrected for its size", "program": "VASP 6.6.1, with our DFT code for the band gap and the permittivities, and pydefect 0.10.1 for the correction", "known_error": "Seven anion vacancies' levels were 0.5 eV from measured ones on average."}, "notes": ["The remaining notes are on the crystal's structure and ground state.", "r²SCAN puts Cu's and Ag's filled d levels too high, so such a compound's gap is typically 0.8 to 1.5 eV too narrow, and can close."], "caution": "Some of these results are doubtful; see the notes after them.", "values": {"host_band_gap_eV": 2.1, "stable_charges": [0, -1], "transition_levels": [{"charges": "0/-1", "above_valence_band_eV": 2.01, "below_conduction_band_eV": 0.09}]}, "structure": {"cell": {"a": 6.84, "b": 8.999, "c": 7.301, "beta": 115.1}, "sites": [["Ag", "4e", 0, 0.3361, 0.25], ["Ge", "4e", 0, 0.6876, 0.25], ["Sb", "4a", 0, 0, 0], ["O", "4e", 0, 0.0754, 0.25], ["O", "8f", 0.1061, 0.2003, 0.6164], ["O", "8f", 0.1964, 0.4319, 0.9195]], "relaxed_in": "r²SCAN", "starting_structure": "a calculated one from the Alexandria database"}, "ground_state": {"method": "r²SCAN", "program": "our DFT code", "energy_above_hull_meV_per_atom": 17, "magnetic_order": "none"}, "notes_on_the_results": {"notes": ["Charges from +2 to −2 were calculated, in a supercell of 80 atoms whose images lie 10.3 Å apart. There, at one mean-value k-point, away from Γ, VASP relaxed 14 defect structures with PBEsol, and then, with r²SCAN, the best at each charge that the defect held. A relaxation stops, often at its first step in the second functional, once it is predicted to gain under 4 meV more in the first or 8 meV in the second, and that gain is counted. One that runs out of steps may have up to 50 meV left. The size correction (after Kumagai and Oba) uses a static permittivity of 9.2 to 12.0 by axis. Of three sites it is on the one that is lowest at a charge of +2, by 0.11 and 0.19 eV in PBEsol. Its other charges were started only there, and on another site its levels may differ.", "VASP then ran HSE06 on three of the defect's structures and on the perfect cell, with the atoms held. Those are the states that were stable in r²SCAN or might become so, and the hybrid hasn't tested any other charge. The valence-band top is the perfect cell's highest level, moved by r²SCAN's step from its k-point to the true top, and the gap of 2.1 eV is HSE06's by our DFT code. These values leave out spin–orbit coupling, which narrows the ground state's gap by 0.05 eV.", "As the Fermi level rises through the gap, the defect's charge goes from 0 to −1. (0/−1) lies 2.01 eV above the valence-band top and 0.09 eV below the conduction-band bottom. No positive state was found to be stable in the gap.", "Counting from the valence-band top, the study from r²SCAN's energies, in the same gap, has (0/−1) at 1.98 eV.", "At a charge of 0, its 2 nearest Sb (at first 1.95 Å away) move about 0.15 Å inwards, and its nearest Ag (at first 2.35 Å away) moves about 0.15 Å inwards. At a charge of −1, with one unpaired electron and 38% of the atoms' spin on two Sb, its 2 nearest Sb (at first 1.95 Å away) move about 0.15 Å inwards, and its nearest Ag (at first 2.35 Å away) moves about 0.2 Å inwards.", "The level (0/−1) lies so near the conduction-band bottom that the charge −1 may not be stable."]}, "run_times": {"this_property": ["Our DFT code, r²SCAN single point (16 atoms, 48 k-points): 9 s on 4 vCPUs (Intel Xeon).", "Our DFT code, HSE06 single point with band energies (16 atoms, 84 k-points, bands at 2 k-points): 87 s on 16 vCPUs (AMD EPYC).", "Our DFT code, r²SCAN single point with band energies (16 atoms, 100 k-points, bands at 4 k-points): 13 s on 4 vCPUs (Intel Xeon).", "Our DFT code, r²SCAN DFPT Γ-point phonons, permittivity and Born charges with their ground state (16 atoms, 120 k-points, further k-points of its own for the field's response): 1.9 min on 16 vCPUs (AMD EPYC).", "pydefect, finite-size charge corrections, 15 runs: 2 to 4 s each on 4 vCPUs, summing to 44 s.", "Its runs, timed or not, include those on the perfect crystal, and the semilocal search for the defect's structures."]}}